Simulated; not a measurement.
{"formula": "BaCa2PtO5", "space_group": "Immm", "property": "orbital make-up of the electronic states", "method": {"name": "r²SCAN, with Löwdin's projections of the states", "program": "our DFT code", "known_error": "In our tests on 61 crystals, our DFT code and VASP agreed within 0.05 eV on a centre and 1 point on a share nine times in ten, but another choice of orbitals often changes a share by 10 to 60% of itself, and typically moves a centre by 0.1 eV, or by 0.3 for an early metal's d and 0.7 for a metal's p."}, "notes": ["Our DFT code projects the states on free atoms' orbitals, made orthogonal by Löwdin's method, and our own script averages over energy, so counts and shares are approximate.", "A shell's centre is the mean energy of the middle 80% of its filled states, over all its element's atoms, and its marks are the means around their 10% and 90% points. Its count includes its share of the bonds, so a formally empty shell has one too.", "What a shell has below the lowest energy that is counted, as in the 2s bands of N, O and F, is left out, so its count can be short.", "Energies are from the valence-band top, and states are counted down to −12 eV, or −17 for Ba 5p. A shell may have gaps between its marks, so its centre is a mean and needn't be a level. Weight in a distant band can pull a mark far out, and the centre too.", "The shares of the highest filled and the lowest empty state are means over any states that are degenerate with them. Those within 0.3 eV can differ, since a flatter band nearby can outweigh that state.", "The rest of the states lies in shells that aren't named, such as most elements' outer s, or in no orbital, as between the atoms. Most metals' empty p shells aren't projected on, so their neighbours' counts and shares take in part of that weight.", "The empty d shells of Ba and Ca are projected on for the shares, and not for the counts.", "The d shells of Ba and Ca are wide enough to take in part of the neighbours' states, so their weight in the filled states can be too high.", "These states are calculated without spin–orbit coupling, which would split Ba 5p and Pt 5d."], "caution": "The crystal's structure or ground state is in some doubt; see the notes after the results.", "values": {"filled_shells": {"Ba 5p": {"electrons_per_atom": 5.9, "centre_eV": -11.98, "lower_mark_eV": -12.1, "upper_mark_eV": -11.2}, "Pt 5d": {"electrons_per_atom": 7.6, "centre_eV": -4.21, "lower_mark_eV": -6.6, "upper_mark_eV": -0.5}, "O 2p": {"electrons_per_atom": 5.2, "centre_eV": -2.95, "lower_mark_eV": -5.9, "upper_mark_eV": -1.0}}, "shares_within_0.3_eV_of_the_valence_band_top_percent": {"O 2p": 48, "Pt 5d": 46, "Ca 3d": 2, "Ba 5d": 1, "the rest": 3}, "shares_within_0.3_eV_of_the_conduction_band_bottom_percent": {"Pt 5d": 62, "O 2p": 17, "Ca 3d": 2, "Ba 5d": 1, "the rest": 19}, "shares_of_the_highest_filled_state_percent": {"O 2p": 51, "Pt 5d": 43, "Ca 3d": 3, "the rest": 2}, "shares_of_the_lowest_empty_state_percent": {"Pt 5d": 65, "O 2p": 12, "Ba 5d": 2, "Ca 3d": 1, "the rest": 20}}, "structure": {"cell": {"a": 3.919, "b": 5.79, "c": 11.159}, "sites": [["Ba", "2a", 0, 0, 0], ["Ca", "4j", 0.5, 0, 0.2876], ["Pt", "2c", 0.5, 0.5, 0], ["O", "2d", 0.5, 0, 0.5], ["O", "8l", 0, 0.2346, 0.3639]], "relaxed_in": "r²SCAN", "starting_structure": "a calculated one from the Alexandria database"}, "ground_state": {"method": "r²SCAN", "program": "our DFT code", "energy_above_hull_meV_per_atom": 33, "magnetic_order": "none"}, "notes_on_the_results": {"notes": ["The highest energy at which Ba 5p holds most of the states is −11.57 eV, and the next band begins 2.70 eV above that.", "The remaining notes are on the crystal's structure and ground state.", "In r²SCAN, a gap as narrow as this crystal's is often half the real one, or less."]}, "run_times": {"this_property": ["Our DFT code, r²SCAN single point with density of states, 2 runs (9 atoms, 8×8×8 k-mesh, 15×15×15 k-mesh for the density of states): 21 to 22 s each on 16 vCPUs (AMD EPYC).", "Of these, the runs added for the analysis of the shells (methods run: r²SCAN) used 5.9 vCPU-minutes.", "Of these, the runs added for the analysis of the band edges (methods run: r²SCAN) used 5.6 vCPU-minutes.", "A calculation may also rest on runs that weren't added for it."]}}